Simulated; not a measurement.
{"formula": "K2Ba(NO2)4", "space_group": "C2/m", "property": "band gap", "method": {"name": "HSE06, without phonons or spin–orbit coupling, but for the values that name the coupling", "program": "dft", "known_error": "In our tests on crystals other than halides to which it gave 4 to 6 eV, HSE06 missed 14 measured band gaps by 0.4 eV on average, nearly always too narrow, and 28 edges of absorption by as much, either way."}, "notes": ["The nitrite ion also absorbs light near 3.5 eV, by an excitation within the ion, which a band gap leaves out (in water at 354 nm: Holliman et al., 2017, Sci. Rep. 7, 11105).", "Coordinates of k are in the reciprocal axes of the conventional cell."], "structure": {"cell": {"a": 13.04, "b": 12.375, "c": 13.016, "beta": 119.98}, "sites": [["K", "8j", 0.1588, 0.2495, 0.3351], ["K", "8j", 0.1757, 0.2482, 0.8347], ["Ba", "2a", 0, 0, 0], ["Ba", "2b", 0, 0.5, 0], ["Ba", "2c", 0, 0, 0.5], ["Ba", "2d", 0, 0.5, 0.5], ["N", "4g", 0, 0.2686, 0], ["N", "4h", 0, 0.2686, 0.5], ["N", "4i", 0.0079, 0, 0.7665], ["N", "4i", 0.2301, 0, 0.4954], ["N", "4i", 0.2332, 0, 0.0023], ["N", "4i", 0.2431, 0, 0.7298], ["N", "4i", 0.26, 0, 0.2653], ["N", "4i", 0.4896, 0, 0.231], ["O", "8j", 0.0078, 0.0856, 0.7144], ["O", "8j", 0.013, 0.4144, 0.7184], ["O", "8j", 0.0384, 0.2147, 0.9446], ["O", "8j", 0.0939, 0.2147, 0.5539], ["O", "8j", 0.2039, 0.4144, 0.2196], ["O", "8j", 0.208, 0.0856, 0.2133], ["O", "8j", 0.2148, 0.4144, 0.9973], ["O", "8j", 0.2182, 0.4144, 0.5047]], "relaxed_in": "r²SCAN", "starting_structure": "a calculated one from the Materials Project"}, "values": {"band_gap_eV": 4.16, "gap_type": "direct", "valence_top_at": "zone-boundary point k = (0, 1, 0)", "conduction_bottom_at": "zone-boundary point k = (0, 1, 0)", "least_direct_gap_eV": 4.16, "band_gap_with_spin_orbit_eV": 4.16}, "ground_state": {"method": "r²SCAN", "program": "dft", "energy_above_hull_meV_per_atom": 69, "band_gap_eV": 2.64, "magnetic_order": "none"}, "notes_on_the_results": {"notes": ["The valence bands are as high at Γ, to within 0.01 eV.", "Spin–orbit coupling doesn't change the gap in r²SCAN on this structure, and so is taken not to change HSE06's."]}, "run_times": {"this_property": ["HSE06 single point with band energies (60 atoms, 12 k-points, bands at 4 k-points): 40 s on 32 vCPUs (AMD EPYC).", "r²SCAN+SOC single point with band energies (60 atoms, 12 k-points, with a search for the band edges over many further k-points): 3.6 min on 16 vCPUs (Intel Xeon).", "Together these used 79 vCPU-minutes.", "Of these, the runs added for a study of the band edges with spin–orbit coupling (methods run: r²SCAN+SOC) used 58 vCPU-minutes.", "A calculation may also rest on runs that weren't added for it."]}}